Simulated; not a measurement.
{"formula": "Rb2Se5", "space_group": "P2_12_12_1", "property": "band gap under pressure", "method": {"name": "r²SCAN+rVV10, from cells of slightly less and more volume with the shape and atoms relaxed, at 0 K", "program": "dft", "known_error": "In our tests of r²SCAN on nine mostly stiff crystals without moments, the gap's dE/d ln V was on average 1.0 eV from the measured one and its dE/dP 7 meV per GPa, though a soft crystal's error per GPa can be many times that."}, "caution": "Some of these results are doubtful; see the notes after them.", "structure": {"cell": {"a": 6.813, "b": 7.134, "c": 18.022}, "sites": [["Rb", "4a", 0.0895, 0.2448, 0.1595], ["Rb", "4a", 0.1143, 0.4152, 0.5101], ["Se", "4a", 0.0371, 0.624, 0.7958], ["Se", "4a", 0.0742, 0.747, 0.163], ["Se", "4a", 0.0781, 0.361, 0.8752], ["Se", "4a", 0.0975, 0.9212, 0.5158], ["Se", "4a", 0.2476, 0.8587, 0.8473]], "relaxed_in": "r²SCAN+rVV10", "starting_structure": "a measured one from the Crystallography Open Database"}, "values": {"gap_slope_with_pressure_meV_per_GPa": -61.4, "gap_slope_with_log_volume_eV": 0.98, "least_direct_gap_slope_with_log_volume_eV": 0.41, "hydrostatic_bulk_modulus_GPa": 15.9}, "ground_state": {"method": "r²SCAN+rVV10", "program": "dft", "energy_above_hull_meV_per_atom": 0, "band_gap_eV": 1.08, "magnetic_order": "none"}, "notes_on_the_results": {"notes": ["With 2% less and more volume (steps of 0.02 in ln V), and the shape and atoms relaxed, the pressure changes by +0.34 and −0.30 GPa, which is a bulk modulus of 15.9 GPa. Each 1% of volume changes a by 0.36%, b by 0.26% and c by 0.38%.", "The r²SCAN+rVV10 gap changes by −21 meV when squeezed and by +18 meV when stretched, so dE/d ln V is 0.98 eV and dE/dP is −61.4 meV per GPa.", "The least direct gap changes by −7 meV when squeezed and by +9 meV when stretched, so its dE/d ln V is 0.41 eV and its dE/dP is −26.0 meV per GPa.", "A slope of under 1 eV in the volume is within the method's error, so even its sign is unsure.", "The remaining notes are on the crystal's structure and ground state.", "At its size, the gap in r²SCAN+rVV10 is typically 20 to 40% too narrow, by our tests, and can be under half the real one."]}, "run_times": {"this_property": ["r²SCAN+rVV10 relaxation in a fixed cell, 6 runs (28 atoms, 50 k-points): from 61 s (1 step) to 2.9 min (6 steps) on 16 vCPUs (Intel Xeon), summing to 14 min.", "r²SCAN+rVV10 single point with band energies, 3 runs (28 atoms, 12 k-points): from 41 s to 72 s (both of those: bands at 26 k-points) on 16 vCPUs (Intel Xeon), summing to 2.7 min.", "Together these used 4.3 vCPU-hours."]}}